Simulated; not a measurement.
{"formula": "Na3NO4", "space_group": "Pbca", "property": "relaxed structure and formation energy", "method": {"name": "r²SCAN", "program": "dft", "known_error": "On oxides and halides in our tests, it missed measured formation enthalpies by 0.07 eV per atom and volumes by 1% on average. Its competing phases and elements may have used any of our builds. Put on one zero, their energies agreed within 0.13 meV per atom in nine of ten, but about one magnetic run in fifty ended in another state."}, "notes": ["A learned potential took the relaxation's first steps, and DFT finished it. No distortion of lower symmetry was looked for, except any that an order of spins or orbitals brings, so the crystal may be unstable against one.", "The hull is built from a list of measured and predicted phases of these elements, in the same method. Most of those were relaxed by a learned potential and then loosely by DFT, which in a few left the potential's cell as it was.", "A label such as Na1 counts that element's sites, in the structure's order.", "The formation energy is relative to bcc Na, N₂ molecules and O₂ molecules.", "Our list of phases has no other structure of this formula, so none was compared.", "The gap in r²SCAN is typically 20 to 30% too narrow, by our tests."], "values": {"formation_energy_eV_per_atom": -1.149, "energy_above_hull_meV_per_atom": 0, "cohesive_energy_eV_per_atom": 3.57, "band_gap_eV": 4.69, "gap_is_direct": true, "least_direct_gap_eV": 4.69, "density_g_per_cm3": 2.64, "volume_Å3_per_atom": 11.54, "magnetic_order": "none", "dimensions_of_bonding": 3, "is_polar": false, "nearest_neighbours_Å": {"N–O": 1.38, "Na–O": 2.27}, "neighbours": {"Na1": "6 O at 2.27 to 2.61 Å", "Na2": "7 O at 2.28 to 2.82 Å [1 more O at 3.08 Å]", "Na3": "8 O at 2.35 to 3.00 Å", "N": "4 O (3 at 1.38 and 1 at 1.39 Å)", "O1 and O2": "1 N at 1.38 Å and 5 Na (4 at 2.27 to 2.50 and 1 at 2.91 to 3.00 Å)", "O3 and O4": "1 N at 1.38 to 1.39 Å and 5 Na at 2.28 to 2.82 Å"}, "shortest_distances_of_other_pairs_Å": {"Na–N": 2.76, "Na–Na": 2.97}, "lowest_mixture_of_other_formulas": [{"formula": "NaNO3", "space_group": "R-3c", "share_of_atoms": 0.625, "formation_energy_eV_per_atom": -1.001, "structure_is_from": "the Materials Project"}, {"formula": "Na2O", "space_group": "Fm-3m", "share_of_atoms": 0.375, "formation_energy_eV_per_atom": -1.356, "structure_is_from": "the Materials Project"}], "energy_above_that_mixture_meV_per_atom": -15}, "structure": {"cell": {"a": 8.546, "b": 9.542, "c": 9.055}, "sites": [["Na", "8c", 0.047, 0.105, 0.1232], ["Na", "8c", 0.12, 0.6481, 0.0396], ["Na", "8c", 0.1988, 0.113, 0.7414], ["N", "8c", 0.2088, 0.1197, 0.4001], ["O", "8c", 0.1016, 0.0198, 0.3568], ["O", "8c", 0.1334, 0.2368, 0.4546], ["O", "8c", 0.1933, 0.5657, 0.5074], ["O", "8c", 0.2024, 0.6585, 0.2788]], "relaxed_in": "r²SCAN", "before_relaxation": {"source": "a calculated one from the Materials Project", "space_group": "Pbca", "cell": {"a": 8.719, "b": 9.825, "c": 9.144}, "sites": [["Na", "8c", 0.0473, 0.1066, 0.1231], ["Na", "8c", 0.1174, 0.6456, 0.0395], ["Na", "8c", 0.2029, 0.1153, 0.7409], ["N", "8c", 0.2117, 0.1195, 0.4018], ["O", "8c", 0.1055, 0.0218, 0.3562], ["O", "8c", 0.1362, 0.2328, 0.4599], ["O", "8c", 0.1907, 0.5639, 0.5072], ["O", "8c", 0.2009, 0.6614, 0.2811]]}}, "notes_on_the_results": {"notes": ["Through its 6 O, Na1 shares faces with 3 Na, edges with 5 Na and 2 N, and corners with 7 Na (Na–O–Na 121 to 156°) and 2 N. Through its 7 O, Na2 shares faces with 4 Na, edges with 4 Na and 3 N, and corners with 10 Na and 1 N. Through its 8 O, Na3 shares faces with 5 Na and 1 N, edges with 3 Na and 2 N, and corners with 13 Na and 1 N. Through its 4 O, N shares a face with 1 Na, edges with 7 Na, and corners with 4 Na.", "The relaxed crystal is itself among the listed phases, one from the Materials Project, and the Materials Project or the COD lists a sample in its space group.", "No moments survive from a start with parallel spins.", "The band gap is direct, at Γ."]}, "run_times": {"relaxation_and_ground_state": ["The learned potential PET-MAD, first guess at the structure, which DFT may not use (64 atoms): 23 s on 4 vCPUs (AMD EPYC).", "r²SCAN single point, 2 runs (64 atoms): 10 s (3×3×3 k-mesh, spin-polarised) and 17 s (54 k-points) on 16 vCPUs.", "r²SCAN relaxation (64 atoms, 3×3×3 k-mesh, 5 steps): 21 s on 16 vCPUs (Intel Xeon).", "r²SCAN single point with band energies, 2 runs (64 atoms, 3×3×3 k-mesh): 34 s (bands at 14 k-points) and 40 s (bands at 42 k-points) on 16 vCPUs (Intel Xeon).", "Together these used 34 vCPU-minutes."]}}